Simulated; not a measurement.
{"formula": "Lu3InN", "space_group": "Pm-3m", "property": "orbital make-up of the electronic states", "method": {"name": "r²SCAN, with Löwdin's projections of the states", "program": "our DFT code", "known_error": "In our tests on 61 crystals, our DFT code and VASP agreed within 0.05 eV on a centre and 1 point on a share nine times in ten, but another choice of orbitals often changes a share by 10 to 60% of itself, and typically moves a centre by 0.1 eV, or by 0.3 for an early metal's d and 0.7 for a metal's p."}, "notes": ["Our DFT code projects the states on free atoms' orbitals, made orthogonal by Löwdin's method, and our own script averages over energy, so counts and shares are approximate.", "A shell's centre is the mean energy of the middle 80% of its filled states, over all its element's atoms, and its marks are the means around their 10% and 90% points. Its count includes its share of the bonds, so a formally empty shell has one too.", "What a shell has below the lowest energy that is counted, as in the 2s bands of N, O and F, is left out, so its count can be short.", "Energies are from the Fermi level, and states are counted down to −12 eV, or −17 for In 5s. A shell may have gaps between its marks, so its centre is a mean and needn't be a level. Weight in a distant band can pull a mark far out, and the centre too.", "Densities of states are of both spins, and are converged to about 5%, except beside narrow peaks and in dips. Those at the Fermi level are averaged over about 0.1 eV, so beside a steep edge they take in its tail.", "The rest of the states lies in shells that aren't named, such as most elements' outer s, or in no orbital, as between the atoms. Most metals' empty p shells aren't projected on, so their neighbours' counts and shares take in part of that weight.", "The d shell of Lu is wide enough to take in part of the neighbours' states, so its weight in the filled states and at the Fermi level can be too high.", "r²SCAN puts Lu's filled 4f levels too high, so their centre is too shallow.", "These states are calculated without spin–orbit coupling, which would split In 5p and Lu 4f."], "values": {"filled_shells": {"Lu 5d": {"electrons_per_atom": 1.9, "centre_eV": -2.86, "lower_mark_eV": -6.1, "upper_mark_eV": -0.5}, "Lu 4f": {"electrons_per_atom": 14.0, "centre_eV": -5.32, "lower_mark_eV": -5.5, "upper_mark_eV": -5.2}, "In 5s": {"electrons_per_atom": 1.0, "centre_eV": -6.51, "lower_mark_eV": -7.4, "upper_mark_eV": -4.3}, "In 5p": {"electrons_per_atom": 2.5, "centre_eV": -2.34, "lower_mark_eV": -4.5, "upper_mark_eV": -1.5}, "N 2p": {"electrons_per_atom": 4.1, "centre_eV": -4.68, "lower_mark_eV": -6.1, "upper_mark_eV": -3.2}}, "states_at_the_fermi_level_per_eV_per_atom": 0.37, "mean_states_per_eV_per_atom_in_ranges_from_the_fermi_level": {"−1.5 to 0 eV": 0.23, "−0.3 to 0 eV": 0.34, "0 to 0.3 eV": 0.41, "0 to 1.5 eV": 0.67}, "shares_at_the_fermi_level_percent": {"Lu 5d": 94, "N 2p": 2, "In 5p": 1, "the rest": 3}, "states_at_the_fermi_level_per_eV_per_atom_of_its_element": {"Lu 5d": 0.58, "Lu 4f": 0.002, "In 5s": 0.001, "In 5p": 0.011, "N 2p": 0.03}}, "structure": {"cell": {"a": 4.656}, "sites": [["Lu", "3c", 0, 0.5, 0.5], ["In", "1a", 0, 0, 0], ["N", "1b", 0.5, 0.5, 0.5]], "relaxed_in": "r²SCAN", "starting_structure": "a measured one from the Crystallography Open Database"}, "ground_state": {"method": "r²SCAN", "program": "our DFT code", "energy_above_hull_meV_per_atom": 0, "magnetic_order": "none"}, "notes_on_the_results": {"notes": ["Within 1.5 eV of the Fermi level the density of states, per eV and atom and averaged over about 0.1 eV, is highest (1.72) at the upper end of that range. Within 1.5 eV of the Fermi level it is lowest (0.045) at −1.00 eV."]}, "run_times": {"this_property": ["Our DFT code, r²SCAN single point with density of states (5 atoms, 8×8×8 k-mesh, 14×14×14 k-mesh for the density of states): 19 s on 4 vCPUs (AMD EPYC)."]}}